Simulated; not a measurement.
{"formula": "Ga3AlAs4", "space_group": "P-43m", "property": "point defect", "of": {"defect": "Mn on Ga's site"}, "method": {"name": "HSE06 supercell at one k-point, with the atoms relaxed from where r²SCAN left them after a search in PBEsol, and corrected for its size", "program": "VASP 6.6.1, with our DFT code for the band gap and the permittivities, and pydefect 0.10.1 for the correction", "known_error": "Twelve levels of V to Ni in five semiconductors, none an oxide or halide, lay 0.2 eV too near the valence band on average and up to 0.75; those tests had no relaxation in the hybrid."}, "notes": ["Where Mn has a partly filled d or f shell, its levels are less sure, since its starting structures and spins are r²SCAN's, and a hybrid too can misplace such a shell.", "Only the nearest neighbours are listed, so longer bonds may be left out.", "The remaining notes are on the crystal's structure and ground state.", "The gap in r²SCAN is typically 20 to 30% too narrow, by our tests."], "caution": "Some of these results are doubtful; see the notes after them.", "values": {"host_band_gap_eV": 1.66, "stable_charges": [0, -1], "transition_levels": [{"charges": "0/-1", "above_valence_band_eV": 0.05, "below_conduction_band_eV": 1.61}]}, "structure": {"cell": {"a": 5.671}, "sites": [["Ga", "3c", 0, 0.5, 0.5], ["Al", "1a", 0, 0, 0], ["As", "4e", 0.2498, 0.2498, 0.2498]], "relaxed_in": "r²SCAN", "starting_structure": "an ordered model of a disordered alloy, made by putting other elements into a structure from the Materials Project or the Crystallography Open Database and relaxing it with the learned potential PET-OMat"}, "ground_state": {"method": "r²SCAN", "program": "our DFT code", "energy_above_hull_meV_per_atom": 3, "magnetic_order": "none"}, "notes_on_the_results": {"notes": ["Charges from +4 to −4 were calculated, in a supercell of 48 atoms whose images lie 9.8 Å apart. There, at one mean-value k-point, away from Γ, VASP relaxed 43 defect structures with PBEsol, and then, with r²SCAN, the best at each charge that the defect held. A relaxation stops, often at its first step in the second functional, once it is predicted to gain under 4 meV more in the first or 8 meV in the second, and that gain is counted. One that runs out of steps may have up to 50 meV left. The size correction (after Kumagai and Oba) uses a static permittivity of 12.6.", "VASP then relaxed the perfect cell and seven of the defect's structures in HSE06, on the same lattice. The perfect cell's atoms hardly moved. The valence-band top is the perfect cell's highest level, moved by r²SCAN's step from its k-point to the true top, and the gap of 1.7 eV is HSE06's by our DFT code.", "With r²SCAN, VASP also ran the states that are stable or nearly so in a larger supercell, of 96 atoms whose images lie 13.9 Å apart, but at a charge of 0, a carrier that was held in the first cell didn't stay localised there. So they all keep the first cell's energies, of which that state's is less sure than usual.", "As the Fermi level rises through the gap, the defect's charge goes from 0 to −1. (0/−1) lies 0.05 eV above the valence-band top and 1.61 eV below the conduction-band bottom. No positive state was found to be stable in the gap (though the crossing (+1/0) lies only 0.23 eV inside the valence band).", "Counting from the valence-band top, the study from r²SCAN's energies, in the same gap, has (0/−1) at 0.20 eV.", "At a charge of 0, with four unpaired electrons and 90% of the atoms' spin on one Mn, it has 4 As at 2.50 Å, where Ga had 4 As at 2.46 Å. At a charge of −1, with five unpaired electrons and 96% of the atoms' spin on one Mn, it has 4 As at 2.52 Å, where Ga had 4 As at 2.46 Å.", "In HSE06 some of the charge is in a band at a charge of +4, −2 and −3, so those are left out.", "The defect's own relaxation in HSE06 gained 0.07 eV at +2, 0.08 eV at +1, 0.03 eV at 0 and 0.01 eV at −1."]}, "run_times": {"this_property": ["Our DFT code, r²SCAN single point (8 atoms, 54 k-points): 5 s on 4 vCPUs (AMD EPYC).", "Our DFT code, HSE06 single point with band energies (8 atoms, 5×5×5 k-mesh, bands at 1 k-point): 34 s on 16 vCPUs (AMD EPYC).", "Our DFT code, r²SCAN single point with band energies (8 atoms, 5×5×5 k-mesh, bands at 4 k-points): 5 s on 4 vCPUs (AMD EPYC).", "Our DFT code, r²SCAN DFPT Γ-point phonons, permittivity and Born charges with their ground state (8 atoms, 128 k-points, 432-point k-mesh for the density and further k-points of its own for the field's response): 35 s on 16 vCPUs (AMD EPYC).", "pydefect, finite-size charge corrections, 51 runs: 2 to 3 s each on 4 vCPUs, summing to 1.8 min.", "Its runs, timed or not, include those on the perfect crystal, and the semilocal search for the defect's structures."]}}